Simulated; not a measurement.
{"formula": "K2ReH9", "space_group": "P-62m", "property": "formation and cohesive energy", "units": {"formation energy": "eV per atom", "cohesive energy": "eV per atom"}, "notes": ["The measured volume is a single paper's, mostly at room temperature, and other papers' can differ from it by 1 or 2%.", "These energies are for 0 K, without zero-point motion, and without spin–orbit coupling unless their method names it.", "The starting structure is a measured one from the Crystallography Open Database, with 36 atoms in the primitive cell.", "A method without structure_from relaxed the crystal itself. Its time sums all of its runs on this crystal, with any search of magnetic orders. A method with structure_from starts from that ground state, whose runs its time leaves out, and so does one with relaxed_again_from, which then relaxes the crystal by its own method. Runs on elements and free atoms, which many crystals share, are mostly left out too. Machines differ, so like runs' times can differ severalfold. K-points are counted before symmetry."], "calculated": {"the local density approximation": [{"method": "LDA", "program": "our DFT code", "notes": ["Its PAW files were made for PBE, and in tests two programs' LDA formation energies typically differed by 0.01 eV per atom, and by 0.02 in oxides."], "values": {"formation energy": -0.421}, "volume_above_measured_percent": -10.5, "vCPU_hours": 0.21, "longest_run": "Our DFT code, LDA single point (36 atoms, 45 k-points, spin-polarised): 23 s on 4 vCPUs (AMD EPYC)"}], "GGAs": [{"method": "BLYP", "program": "our DFT code", "values": {"formation energy": -0.271}, "volume_above_measured_percent": 6.6, "vCPU_hours": 0.26, "longest_run": "Our DFT code, BLYP relaxation (36 atoms, 36 k-points, 8 steps): 54 s on 4 vCPUs (AMD EPYC)"}, {"method": "PBE", "program": "VASP 6.6.1", "values": {"formation energy": -0.269}, "volume_above_measured_percent": 1.1}, {"method": "PBE", "program": "our DFT code", "values": {"formation energy": -0.269}, "volume_above_measured_percent": 1.4, "vCPU_hours": 0.23, "longest_run": "Our DFT code, PBE relaxation (36 atoms, 36 k-points, 7 steps): 44 s on 4 vCPUs (AMD EPYC)"}, {"method": "PBEsol", "program": "our DFT code", "values": {"formation energy": -0.32}, "volume_above_measured_percent": -4.3, "vCPU_hours": 0.23, "longest_run": "Our DFT code, PBEsol relaxation (36 atoms, 36 k-points, 5 steps): 35 s on 4 vCPUs (AMD EPYC)"}, {"method": "revPBE", "program": "our DFT code", "values": {"formation energy": -0.204}, "volume_above_measured_percent": 8.6, "vCPU_hours": 0.23, "longest_run": "Our DFT code, revPBE relaxation (36 atoms, 36 k-points, 7 steps): 50 s on 4 vCPUs (AMD EPYC)"}, {"method": "RPBE", "program": "our DFT code", "values": {"formation energy": -0.204}, "volume_above_measured_percent": 9.9, "vCPU_hours": 0.24, "longest_run": "Our DFT code, RPBE relaxation (36 atoms, 36 k-points, 7 steps): 48 s on 4 vCPUs (AMD EPYC)"}], "GGAs with dispersion forces": [{"method": "BEEF-vdW", "program": "VASP 6.6.1", "values": {"formation energy": -0.202}, "volume_above_measured_percent": 2.7}, {"method": "optB86b-vdW", "program": "VASP 6.6.1", "values": {"formation energy": -0.285}, "volume_above_measured_percent": -4.6}, {"method": "optB88-vdW", "program": "VASP 6.6.1", "values": {"formation energy": -0.301}, "volume_above_measured_percent": -4.4}, {"method": "PBE+D3", "program": "our DFT code", "values": {"formation energy": -0.295}, "volume_above_measured_percent": -5.6, "vCPU_hours": 0.24, "longest_run": "Our DFT code, PBE+D3 relaxation (36 atoms, 36 k-points, 6 steps): 47 s on 4 vCPUs (AMD EPYC)"}, {"method": "rev-vdW-DF2", "program": "VASP 6.6.1", "values": {"formation energy": -0.271}, "volume_above_measured_percent": -4.7}, {"method": "revPBE+D3", "program": "our DFT code", "values": {"formation energy": -0.259}, "volume_above_measured_percent": -5.5, "vCPU_hours": 0.23, "longest_run": "Our DFT code, revPBE+D3 relaxation (36 atoms, 36 k-points, 6 steps): 51 s on 4 vCPUs (AMD EPYC)"}, {"method": "rVV10", "program": "VASP 6.6.1", "values": {"formation energy": -0.285}, "volume_above_measured_percent": -4.5}, {"method": "vdW-DF-cx", "program": "VASP 6.6.1", "values": {"formation energy": -0.268}, "volume_above_measured_percent": -3.5}, {"method": "vdW-DF2", "program": "VASP 6.6.1", "values": {"formation energy": -0.285}, "volume_above_measured_percent": 0.6}, {"method": "vdW-DF3-opt2", "program": "VASP 6.6.1", "values": {"formation energy": -0.291}, "volume_above_measured_percent": -5.4}], "meta-GGAs": [{"method": "revTPSS", "program": "VASP 6.6.1", "notes": ["In our tests this functional took one or more elements, which it isn't run on, to energies that seem too low by over 0.1 eV per atom. A compound could do the same."], "values": {"formation energy": -0.197}, "volume_above_measured_percent": -1.8}, {"method": "r²SCAN", "program": "our DFT code", "values": {"formation energy": -0.326, "cohesive energy": 2.85}, "volume_above_measured_percent": -2.5, "vCPU_hours": 0.28, "longest_run": "Our DFT code, r²SCAN single point (36 atoms, 36 k-points, spin-polarised): 37 s on 4 vCPUs (AMD EPYC)"}, {"method": "r²SCAN", "program": "VASP 6.6.1", "values": {"formation energy": -0.329, "cohesive energy": 2.84}, "volume_above_measured_percent": -2.7, "notes_on_the_results": {"notes": ["With this program's PAW files, the cohesive energies of rhenium and some actinides lie 0.1 eV per atom or more from another program's."]}}, {"method": "r²SCAN", "program": "ABINIT 10.8.3", "values": {"formation energy": -0.325}, "volume_above_measured_percent": -2.0}, {"method": "r²SCAN+D3", "program": "our DFT code", "values": {"formation energy": -0.34}, "volume_above_measured_percent": -5.6, "vCPU_hours": 0.29, "longest_run": "Our DFT code, r²SCAN+D3 single point (36 atoms, 36 k-points, spin-polarised): 49 s on 4 vCPUs (AMD EPYC)"}, {"method": "r²SCAN+D4", "program": "our DFT code", "values": {"formation energy": -0.337}, "volume_above_measured_percent": -4.4, "vCPU_hours": 0.29, "longest_run": "Our DFT code, r²SCAN+D4 single point (36 atoms, 36 k-points, spin-polarised): 50 s on 4 vCPUs (AMD EPYC)"}, {"method": "r²SCAN+rVV10", "program": "our DFT code", "values": {"formation energy": -0.327, "cohesive energy": 2.9}, "volume_above_measured_percent": -5.4, "vCPU_hours": 0.25, "longest_run": "Our DFT code, r²SCAN+rVV10 single point with band energies (36 atoms, 45 k-points, bands at 23 k-points): 15 s on 16 vCPUs (Intel Xeon)"}, {"method": "r²SCAN+rVV10, corrected for spin–orbit coupling", "program": "our DFT code", "structure_from": "r²SCAN+rVV10", "spin_orbit_shift_from": {"formation energy": "r²SCAN+rVV10+SOC in our DFT code"}, "values": {"formation energy": -0.319}, "vCPU_hours": 0.28, "longest_run": "Our DFT code, r²SCAN+rVV10+SOC single point with band energies (36 atoms, 36 k-points, with a search for the band edges over many further k-points): 45 s on 16 vCPUs (Intel Xeon)"}, {"method": "r²SCAN, corrected for spin–orbit coupling", "program": "our DFT code", "structure_from": "r²SCAN", "spin_orbit_shift_from": {"formation energy": "r²SCAN+SOC in our DFT code"}, "values": {"formation energy": -0.319}, "vCPU_hours": 0.19, "longest_run": "Our DFT code, r²SCAN+SOC single point with band energies (36 atoms, 16 k-points, with a search for the band edges over many further k-points): 26 s on 16 vCPUs (AMD EPYC)"}], "hybrid functionals": [{"method": "B3LYP", "program": "our DFT code", "values": {"formation energy": -0.324}, "volume_above_measured_percent": 3.4, "vCPU_hours": 0.62, "longest_run": "Our DFT code, B3LYP single point with band energies (36 atoms, 16 k-points, bands at 4 k-points): 38 s on 16 vCPUs (AMD EPYC)"}, {"method": "HSE06", "program": "our DFT code", "values": {"formation energy": -0.306}, "volume_above_measured_percent": -0.5, "vCPU_hours": 0.89, "longest_run": "Our DFT code, HSE06 relaxation (36 atoms, 12 k-points, 5 steps): 64 s on 16 vCPUs (Intel Xeon)"}, {"method": "HSE06+D3", "program": "our DFT code", "values": {"formation energy": -0.318}, "volume_above_measured_percent": -8.7, "vCPU_hours": 0.72, "longest_run": "Our DFT code, HSE06 single point with band energies (36 atoms, 16 k-points, bands at 2 k-points): 33 s on 16 vCPUs (Intel Xeon)"}, {"method": "HSEsol", "program": "our DFT code", "values": {"formation energy": -0.348}, "volume_above_measured_percent": -4.6, "vCPU_hours": 0.9, "longest_run": "Our DFT code, HSEsol single point with band energies (36 atoms, 16 k-points, bands at 2 k-points): 71 s on 16 vCPUs (Intel Xeon)"}, {"method": "PBE0", "program": "our DFT code", "values": {"formation energy": -0.315}, "volume_above_measured_percent": -0.6, "vCPU_hours": 0.64, "longest_run": "Our DFT code, r²SCAN single point (36 atoms, 36 k-points, spin-polarised): 37 s on 4 vCPUs (AMD EPYC)"}, {"method": "r²SCAN0", "program": "our DFT code", "values": {"formation energy": -0.355}, "volume_above_measured_percent": -2.9, "vCPU_hours": 0.77, "longest_run": "Our DFT code, r²SCAN0 relaxation (36 atoms, 12 k-points, 5 steps): 45 s on 16 vCPUs (Intel Xeon)"}, {"method": "r²SCANh", "program": "our DFT code", "values": {"formation energy": -0.338}, "volume_above_measured_percent": -2.5, "vCPU_hours": 0.65, "longest_run": "Our DFT code, r²SCANh relaxation (36 atoms, 12 k-points, 4 steps): 39 s on 16 vCPUs (Intel Xeon)"}, {"method": "HSE06, corrected for spin–orbit coupling", "program": "our DFT code", "structure_from": "HSE06", "spin_orbit_shift_from": {"formation energy": "r²SCAN+SOC in our DFT code"}, "values": {"formation energy": -0.298}, "vCPU_hours": 1.2, "longest_run": "Our DFT code, HSE06+SOC single point with band energies (36 atoms, 12 k-points, bands at 4 k-points): 1.9 min on 32 vCPUs (AMD EPYC)"}]}, "without_a_value": [{"methods": ["HSE06 in VASP"], "why": "Our set-up doesn't run it."}, {"methods": ["AM05 in VASP"], "why": "Our set-up doesn't run it."}, {"methods": ["LAK in VASP"], "why": "Our set-up doesn't run it."}, {"methods": ["PBEsol in VASP"], "why": "Our set-up doesn't run it."}, {"methods": ["SCAN in VASP"], "why": "Our set-up doesn't run it."}, {"methods": ["MS2 in VASP"], "why": "It gave no result. The electrons did not reach self-consistency."}, {"methods": ["r²SCAN-L in VASP"], "why": "Our set-up doesn't run it."}, {"methods": ["OFR2 in VASP"], "why": "Our set-up doesn't run it."}]}